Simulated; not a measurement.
{"formula": "GaAlP2S8", "space_group": "P222", "property": "Seebeck coefficient against doping and temperature", "of": {"carriers": "electrons"}, "method": {"name": "Boltzmann equation at a constant relaxation time, on r²SCAN's bands with spin–orbit coupling and without rVV10", "program": "The DFT code and BoltzTraP2 26.3.1", "known_error": "In our only tests with gaps over 1 eV in r²SCAN, on three oxides and TiCoSb, whose gaps reach 2.2 eV, it fell short of all 14 measured coefficients, typically by a third. Our checks add no k-points between the lines that a note describes, so a value can occasionally be off by several times what they show, above all where many bands cross near an edge, as in a supercell."}, "notes": ["Each mass is that of one parabolic band with as many electrons and the same conductivity or Seebeck coefficient.", "The values without an axis are for grains of all orientations side by side.", "While one sign of carrier conducts, the coefficient depends on how the relaxation time changes with energy, and not on its length. The second set of values has scattering in proportion to the density of states, which in doped crystals missed measurements by more, nearly always falling short, and sometimes had the wrong sign.", "Doping only moves the Fermi level in the static crystal's bands, which is crude at 10²¹ per cm³. Phonon drag and polarons are left out, and whether the crystal can be so doped or so heated isn't calculated.", "The remaining notes are on the crystal's structure and ground state.", "The gap in r²SCAN+rVV10 is typically 20 to 30% too narrow, by our tests."], "caution": "Some of these results are doubtful; see the notes after them.", "values": {"net_doping_per_cm3": [1e+18, 1e+19, 1e+20, 1e+21], "seebeck_coefficient_microvolt_per_K": {"300 K": [-700, -501, -304, -116], "600 K": [-766, -567, -369, -174], "900 K": [-808, -609, -411, -216]}, "seebeck_coefficient_with_scattering_by_density_of_states_microvolt_per_K": {"300 K": [-645, -447, -254, -79], "600 K": [-742, -544, -347, -164], "900 K": [-812, -614, -417, -231]}, "seebeck_coefficient_by_axis_microvolt_per_K": {"a": {"300 K": [-687, -489, -291, -97], "600 K": [-748, -550, -351, -155], "900 K": [-792, -594, -395, -201]}, "b": {"300 K": [-730, -532, -336, -150], "600 K": [-804, -605, -407, -212], "900 K": [-845, -647, -449, -252]}, "c": {"300 K": [-704, -506, -309, -121], "600 K": [-759, -561, -362, -163], "900 K": [-786, -587, -388, -188]}}, "conductivity_over_relaxation_time_1e18_per_ohm_m_s": {"300 K": [0.01, 0.1, 1.0, 8.3], "600 K": [0.0068, 0.068, 0.67, 5.9], "900 K": [0.0054, 0.053, 0.53, 4.9]}, "conductivity_over_relaxation_time_by_axis_1e18_per_ohm_m_s": {"a": {"300 K": [0.018, 0.18, 1.7, 13], "600 K": [0.01, 0.1, 1.0, 8.4], "900 K": [0.0075, 0.075, 0.74, 6.6]}, "b": {"300 K": [0.0062, 0.062, 0.62, 6.0], "600 K": [0.0055, 0.055, 0.54, 5.2], "900 K": [0.0052, 0.052, 0.52, 5.1]}, "c": {"300 K": [0.0069, 0.068, 0.67, 5.7], "600 K": [0.0046, 0.046, 0.45, 4.0], "900 K": [0.0034, 0.034, 0.34, 3.0]}}, "fermi_level_above_the_conduction_band_bottom_eV": {"300 K": [-0.15, -0.09, -0.03, 0.05], "600 K": [-0.36, -0.24, -0.12, 0.01], "900 K": [-0.58, -0.41, -0.23, -0.04]}, "conductivity_mass_in_electron_masses": {"300 K": [2.8, 2.8, 2.8, 3.4], "600 K": [4.2, 4.2, 4.2, 4.8], "900 K": [5.3, 5.3, 5.3, 5.8]}, "seebeck_mass_in_electron_masses": {"300 K": [4.9, 4.9, 4.9, 4.3], "600 K": [4.1, 4.1, 4.1, 3.8], "900 K": [3.8, 3.8, 3.8, 3.7]}, "highest_power_factor_over_relaxation_time_1e10_W_per_m_K2_s": {"300 K": 13, "600 K": 18, "900 K": 23}, "doping_at_that_power_factor_per_cm3": {"300 K": 4e+20, "600 K": 8e+20, "900 K": 1e+21}, "seebeck_coefficient_at_that_power_factor_microvolt_per_K": {"300 K": -180, "600 K": -190, "900 K": -216}, "gap_of_these_bands_eV": 2.92}, "structure": {"cell": {"a": 5.649, "b": 5.728, "c": 9.343}, "sites": [["Ga", "1a", 0, 0, 0], ["Al", "1f", 0.5, 0, 0.5], ["P", "1c", 0, 0.5, 0], ["P", "1d", 0, 0, 0.5], ["S", "4u", 0.2128, 0.2781, 0.1168], ["S", "4u", 0.2252, 0.2051, 0.6199]], "relaxed_in": "r²SCAN+rVV10", "starting_structure": "a calculated one, made by putting other elements into a structure from the Materials Project or the Crystallography Open Database and relaxing it with the learned potential PET-OMat"}, "ground_state": {"method": "r²SCAN+rVV10", "program": "dft", "energy_above_hull_meV_per_atom": 38, "magnetic_order": "none"}, "notes_on_the_results": {"notes": ["The bands have a gap of 2.92 eV, against a gap of 2.92 eV without spin–orbit coupling.", "Within 0.3 eV of their bottom, the conduction bands have minima at a point near k = (0.5, 0.38, 0) (2 valleys), at a point near k = (0.35, 0.39, 0.5) (2 valleys, 0.01 eV higher), at Γ (one valley, 0.06 eV higher), at the zone-boundary point k = (0.5, 0.5, 0) (one valley, 0.09 eV higher) and further off at other points. Here k is in the reciprocal axes of the conventional cell. Valleys with a barrier of under 15 meV between them count as one. Where two bands cross, the interpolation can make the crossing look like a valley.", "The sums count the calculated bands' states within 1.2 eV of the band edges, with BoltzTraP2's limit on the Fermi function's argument (fd._FD_XMAX) set to 60. For the second set, our script finds the mean squared velocity at each energy in bins of 0.005 meV, on up to eight randomly shifted k-meshes.", "BoltzTraP2 interpolated the bands from 375 k-points that symmetry leaves distinct, and misses further points near the edges by about 1 meV. The crystal's lattice planes lie up to 9.3 Å apart, so each k-point near a band edge was put on a line of 12 across the zone, at right angles to those planes. As a check, the sums were repeated with lines of half as many, and with a Fourier series that is smoother from one line to the next, each time with other random shifts. That changes the given tables of Seebeck coefficients and conductivities by 1% or less, with a coefficient's size taken as at least 86 μV/K and at most 500.", "The highest power factor is sought among the dopings of 10¹⁷ to 10²¹ per cm³ that give the coefficient the carriers' own sign, and leave the Fermi level within 0.5 eV of the gap. At 900 K it is still rising at one of those limits.", "The remaining notes are on the crystal's structure and ground state.", "The crystal's relaxation moved far from the starting structure."]}, "run_times": {"this_property": ["r²SCAN single point, 2 runs (12 atoms): 11 s (36 k-points) and 16 s (120 k-points) on 4 vCPUs (AMD EPYC).", "r²SCAN single point with band energies (12 atoms, 36 k-points, bands at 74 k-points): 11 s on 16 vCPUs (AMD EPYC).", "r²SCAN single point with band energies (12 atoms, 36 k-points, bands at 18 k-points): 13 s on 4 vCPUs (AMD EPYC).", "r²SCAN+SOC single point with band energies, 3 runs (12 atoms, 36 k-points): from 11 s (bands at 9 k-points) to 31 s (bands at 143 k-points) on 16 vCPUs (AMD EPYC), summing to 60 s.", "r²SCAN+SOC single point with band energies (12 atoms, 36 k-points, bands at 235 k-points): 3.1 min on 16 vCPUs (Intel Xeon).", "BoltzTraP2, band interpolation and Boltzmann transport, 3 runs (12 atoms, 26 bands): from 32 s (211 irreducible k-points) to 37 s (375 irreducible k-points) on 4 vCPUs (AMD EPYC), summing to 1.7 min.", "BoltzTraP2, band interpolation and search for valleys (12 atoms, 26 bands, 146 irreducible k-points): 3 s on 4 vCPUs (AMD EPYC).", "Together these used 78 vCPU-minutes."]}}